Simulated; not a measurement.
{"formula": "HfTiSi2O8", "space_group": "I-4m2", "property": "effective masses", "method": {"name": "r²SCAN without spin–orbit coupling or phonons, as the bare bands' conductivity masses, averaged over each edge's carriers at 300 K", "program": "The DFT code and BoltzTraP2 26.3.1"}, "notes": ["A carrier's mass is the harmonic mean over directions.", "The distance to the next band is the least at one k-point, among the states within 0.1 eV of the edge.", "Coordinates of k are in the reciprocal axes of the conventional cell.", "The remaining notes are on the crystal's structure and ground state.", "The gap in r²SCAN is typically 20 to 30% too narrow, by our tests."], "caution": "Some of these results are doubtful; see the notes after them.", "values": {"electron_mass_mₑ": 5.0, "electron_masses_by_direction_mₑ": {"in the ab plane": 3.8, "along c": 13}, "electron_density_of_states_mass_mₑ": 11, "effective_density_of_conduction_states_at_300_K_per_cm3": 8.9e+20, "conduction_bottom_at": "zone-boundary point k = (0.5, 0.5, 0)", "distance_to_the_next_conduction_band_eV": 0.48, "hole_mass_mₑ": 2.3, "hole_masses_by_direction_mₑ": {"in the ab plane": 1.7, "along c": 5.8}, "hole_density_of_states_mass_mₑ": 2.9, "effective_density_of_valence_states_at_300_K_per_cm3": 1.2e+20, "valence_top_at": "Γ", "distance_to_the_next_valence_band_eV": 0.21}, "structure": {"cell": {"a": 6.449, "c": 5.921}, "sites": [["Hf", "2a", 0, 0, 0], ["Ti", "2c", 0, 0.5, 0.25], ["Si", "2b", 0, 0, 0.5], ["Si", "2d", 0, 0.5, 0.75], ["O", "8i", 0.1911, 0, 0.6799], ["O", "8i", 0.3166, 0, 0.0649]], "relaxed_in": "r²SCAN", "starting_structure": "a calculated one from the Alexandria database"}, "ground_state": {"method": "r²SCAN", "program": "dft", "energy_above_hull_meV_per_atom": 79, "magnetic_order": "none"}, "notes_on_the_results": {"on_the_method": {"known_error": "We have no test on bands as narrow as its electrons', whose masses depend strongly on the functional, and whose real carriers often hop as small polarons, while in our tests the holes' masses of nine semiconductors were 13% off HSE06's."}}, "run_times": {"this_property": ["r²SCAN single point with band energies, 2 runs (12 atoms, 72 k-points): 14 s (bands at 59 k-points) and 14 s (bands at 73 k-points) on 4 vCPUs (AMD EPYC).", "r²SCAN single point with band energies, 3 runs (12 atoms, 72 k-points): from 12 s (bands at 279 k-points) to 15 s (bands at 320 k-points) on 16 vCPUs (AMD EPYC), summing to 41 s.", "BoltzTraP2, band interpolation and Boltzmann transport (12 atoms, 4 bands, 371 irreducible k-points): 6 s on 4 vCPUs (AMD EPYC).", "Together these used 13 vCPU-minutes."]}}